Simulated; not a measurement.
{"formula": "Ca3Pd4Bi2", "space_group": "C2/m", "property": "band gap", "method": {"name": "HSE06, without phonons or spin–orbit coupling, but for the values that name the coupling", "program": "dft", "known_error": "In our tests HSE06 closed several narrow gaps, of up to 0.3 eV, and an optical one of 0.75 eV. A zero can also be false where the real crystal has a lower symmetry."}, "structure": {"cell": {"a": 10.243, "b": 4.655, "c": 8.961, "beta": 95.24}, "sites": [["Ca", "2a", 0, 0, 0], ["Ca", "4i", 0.3696, 0, 0.6104], ["Pd", "4i", 0.0803, 0, 0.626], ["Pd", "4i", 0.2661, 0, 0.912], ["Bi", "4i", 0.3299, 0, 0.2216]], "relaxed_in": "r²SCAN", "starting_structure": "a calculated one from the Alexandria database"}, "values": {"band_gap_eV": 0.0, "band_gap_with_spin_orbit_eV": 0.0}, "ground_state": {"method": "r²SCAN", "program": "dft", "energy_above_hull_meV_per_atom": 78, "band_gap_eV": 0.0, "band_gap_with_spin_orbit_eV": 0.0, "magnetic_order": "none"}, "notes_on_the_results": {"notes": ["When HSE06 is made self-consistent with spin–orbit coupling, there is still no gap."]}, "run_times": {"this_property": ["HSE06 single point with band energies (9 atoms, 100 k-points, bands at 9 k-points): 38 s on 16 vCPUs (AMD EPYC).", "r²SCAN+SOC single point with band energies (9 atoms, 144 k-points, with a search for the band edges over many further k-points): 36 s on 16 vCPUs (AMD EPYC).", "HSE06+SOC single point with band energies (9 atoms, 100 k-points, bands at 3 k-points): 3.1 min on 32 vCPUs (AMD EPYC).", "Together these used 2.0 vCPU-hours."]}}